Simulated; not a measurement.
{"formula": "NaI", "space_group": "Fm-3m", "property": "sound speeds, the Debye temperature, and rough estimates of the thermal conductivity", "method": {"name": "Christoffel's equation for sound, starting from the crystal as relaxed in LAK", "program": "VASP 6.6.1", "run_in": "LAK", "by_quantity": ["Debye temperature, longitudinal speed of sound, transverse speed of sound: LAK, from the elastic constants"], "in_general": "The elastic constants, from strained cells in the ground state's own method, give the speeds and the Debye temperature. Cahill's model gives the conductivity of a glass, and Slack's formula a rough one for the crystal, with no scattering calculated and the anharmonicity guessed from Poisson's ratio. In our test on 51 measured crystals, with r²SCAN's elastic constants, Slack's was typically off by a factor of 2.6, either way. The ground state's own program gives the stresses. Our own scripts fit the elastic constants to them, and apply the published formulas.", "as_run": ["VASP left the PAW compensation charge out of the functional (LNOAUGXC), except in each run's rough start in PBEsol.", "The strained cells have a finer grid for the orbitals than the relaxation had (PREC = Accurate)."]}, "values": {"longitudinal_sound_speed_of_a_polycrystal_in_km/s": 2.95, "shear_sound_speed_of_a_polycrystal_in_km/s": 1.66, "Debye_mean_of_the_sound_speeds_in_km/s": 1.84, "highest_sound_speed_in_any_direction_in_km/s": 3.12, "lowest_sound_speed_in_any_direction_in_km/s": 1.52, "acoustic_impedance_of_a_polycrystal_in_MRayl": 10.7, "Debye_temperature_from_the_elastic_constants_in_K": 169, "least_lattice_thermal_conductivity_at_300_K_by_Cahill's_model_in_W/(m_K)": 0.32, "lattice_thermal_conductivity_at_300_K_by_Slack's_formula_in_W/(m_K)": 3.1}, "structure": {"cell": {"a": 6.475}, "sites": [["Na", "4a", 0, 0, 0], ["I", "4b", 0.5, 0.5, 0.5]], "relaxed_in": "LAK", "starting_structure": "a measured one from the Crystallography Open Database"}, "notes_on_the_results": {"notes": ["Sound, from the elastic constants by VASP's LAK: in a polycrystal 2.95 km/s lengthwise and 1.66 in shear, from a bulk modulus of 18.2 GPa, a shear modulus of 10.1 GPa and a density of 3.65 g/cm³. Its acoustic impedance is 10.7 MRayl.", "The three waves' speeds in km/s are 3.12, 1.52 and 1.52 along a. Over all directions they range from 1.52 to 3.12.", "Debye temperature: 169 K, from a mean speed of 1.84 km/s, which is over the single crystal's directions and weights the slowest waves most.", "Cahill's model gives 0.32 W/(m K) at 300 K for the conductivity that its lattice would have as a glass, which is roughly the least that it could have.", "Slack's formula gives 3.1 W/(m K) at 300 K, for 2 atoms in the primitive cell and a Grüneisen parameter of 1.58, which is only guessed from Poisson's ratio, 0.27. No scattering of phonons was calculated.", "VASP left the PAW compensation charge out of the functional (LNOAUGXC), except in each run's rough start in PBEsol. The crystal was first relaxed again with that setting, which made its volume 0.5% larger. This calculation doesn't test the error that LNOAUGXC itself brings.", "The strained cells have a finer grid for the orbitals than the relaxation had (PREC = Accurate).", "Each strained cell's stress is from a further run on its relaxed atoms, which was restarted until that stress changed by under 0.004 GPa."]}, "run_times": {"this_calculation": ["VASP, LAK single point for the elastic constants, 4 runs (2 atoms): from 74 s (7×7×7 k-mesh) to 6.9 min (7×7×7 k-mesh, restarted until its stress was steady) on 4 vCPUs, summing to 13 min.", "The learned potential PET-OMat, finite-difference Hessian to precondition DFT's relaxation for the elastic constants, 3 runs (2 atoms): 1 to 17 s each on 4 vCPUs (AMD EPYC), summing to 19 s.", "VASP, LAK relaxation for the elastic constants (2 atoms, 4×4×4 k-mesh, 3 steps): 14 min on 4 vCPUs (AMD EPYC).", "VASP, LAK relaxation in a fixed cell for the elastic constants, 2 runs (2 atoms, 7×7×7 k-mesh, 1 step): 5.2 to 11 min each on 4 vCPUs (Intel Xeon).", "Together these used 2.9 vCPU-hours."]}}